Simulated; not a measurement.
{"formula": "BiPO4", "space_group": "P2_1/m", "property": "point defect", "of": {"defect": "Sn on Bi's site"}, "method": {"name": "r²SCAN supercell at one k-point, searched from several starting structures in PBEsol, relaxed in VASP, given its energies by single points in our DFT code, corrected for its size, and set against HSE06's band edges", "program": "VASP 6.6.1 for the supercells' structures, with our DFT code for their energies, our DFT code for the band edges and the permittivity, and pydefect 0.10.1 for the correction", "known_error": "Twenty donors' levels were 0.15 eV from measured ones on average, but the seven deeper than 0.1 eV were 0.4 off and the worst 1.4; formation energies were 0.5 eV off for Schottky and Frenkel pairs, nearly all in halides, and a like calculation of neutral oxygen vacancies was 0.8 eV off. All those tests but the oxygen vacancies' had VASP's energies for the supercells, and not our DFT code's. The cells weren't relaxed again in our DFT code, which would usually change the energies only slightly. A capture's relaxation and emission peak are more sensitive to that."}, "notes": ["Charges from +1 to −1 were calculated, in a supercell of 48 atoms whose images lie 9.5 Å apart. There, at one mean-value k-point, away from Γ, VASP relaxed nine defect structures with PBEsol, and then, with r²SCAN, the best at each charge that the defect held. A relaxation stops, often at its first step in the second functional, once it is predicted to gain under 4 meV more in the first or 8 meV in the second, and that gain is counted. One that runs out of steps may have up to 50 meV left. The size correction (after Kumagai and Oba) uses a static permittivity of 9 to 33 by axis.", "Only the nearest neighbours are listed, so longer bonds may be left out. In such a compound of Bi, HSE06's gap may be too wide as well as too narrow, and the levels' depths err with it. The edges' error also passes into the formation energies of charged states, and of those with a shallow or localised carrier.", "The remaining notes are on the crystal's structure and ground state.", "With spin–orbit coupling a gap in r²SCAN is usually too narrow, so it needn't be nearer the real one than the gap without."], "caution": "The crystal's structure or ground state is in some doubt; see the notes after the results.", "values": {"host_band_gap_eV": 5.29, "stable_charges": [1, -1], "further_charges_may_be_stable": true, "transition_levels": [{"charges": "+1/-1", "above_valence_band_eV": 2.38, "below_conduction_band_eV": 2.91}], "formation_energy_with_fermi_level_at_valence_band_top_eV": {"+1": null, "0": 1.28, "-1": 3.64}, "formation_energy_with_fermi_level_in_mid_gap_eV": 1.0, "growth_for_these_energies": {"favours_the_defect": "most", "chemical_potentials_from_elements_at_0_K_eV": {"Sn": -0.3, "Bi": -0.05}, "in_equilibrium_with": ["solid SnPO₄ (structure by analogy)"]}, "capture_of_a_carrier": {"charge_before": 0, "captures": "electron", "zero_phonon_line_eV": 2.92, "relaxation_energy_eV": 1.27, "mean_phonon_energy_meV": 66, "huang_rhys_factor": 19.1, "classical_barrier_to_nonradiative_capture_eV": 0.54, "emission_peak_if_radiative_eV": 1.65, "emission_width_at_300_K_eV": 0.74}}, "structure": {"cell": {"a": 4.729, "b": 7.105, "c": 4.883, "beta": 96.7}, "sites": [["Bi", "2e", 0.1627, 0.25, 0.1398], ["P", "2e", 0.6933, 0.25, 0.6259], ["O", "2e", 0.3675, 0.25, 0.605], ["O", "2e", 0.7639, 0.25, 0.324], ["O", "4f", 0.1741, 0.5801, 0.2094]], "relaxed_in": "r²SCAN", "starting_structure": "a calculated one from the Materials Project"}, "ground_state": {"method": "r²SCAN", "program": "our DFT code", "energy_above_hull_meV_per_atom": 0, "magnetic_order": "none"}, "notes_on_the_results": {"notes": ["Aligned by the mean electrostatic potential, HSE06's valence-band top lies 0.56 eV below r²SCAN's, and its conduction-band bottom 0.22 eV above r²SCAN's, whose gap is 4.51 eV with the supercell's settings. These values leave out spin–orbit coupling, which narrows the ground state's gap by 0.65 eV. Unless it is said below, a deep level stays put while those edges move, so its depth changes by that edge's shift.", "The formation energies and levels are from single points in our DFT code with r²SCAN, at the same k-point, on the structures that VASP relaxed: the perfect cell's and the defect's at charges of +1, 0 and −1. The elements' energies are our DFT code's too, as the chemical potentials are. The structures, the spins, the orbitals that decide which states count and the relaxation that follows a capture are VASP's. So are r²SCAN's own gap and band edges above, and the energy by which the perfect crystal traps a carrier, which therefore compares only roughly with the energies here.", "The level (+1/−1) takes more than one electron at once, but there the charge 0 lies 0.01 eV higher, so near that a negative U isn't shown.", "At a charge of −1, it has 6 O at 2.24 to 2.60 Å, where Bi had 6 O at 2.18 to 2.50 Å. At a charge of +1, it has 7 O at 2.05 to 2.28 Å, where Bi had 6 O at 2.18 to 2.50 Å, and one O atom has moved 0.9 Å towards the defect's site.", "At a charge of 0 the defect can capture an electron from the conduction-band bottom, which frees 2.92 eV. The atoms then move, by 3.6 amu^½ Å in mass-weighted distance, and give 1.27 eV to phonons, so the emission peaks at 1.65 eV. Of that relaxation, 0.47 eV is the correction for the cell's size, mostly for the ions' polarisation beyond it. The motion and its forces are only those within the cell. By the forces that set off that motion, the phonons' mean energy is 66 meV, and so the Huang–Rhys factor is 19. That makes the band 0.68 eV wide at half its height in the cold, and 0.74 eV at 300 K. The two states' parabolas cross 0.54 eV up, which is the classical barrier to capture without light. Any error in HSE06's gap passes into these energies. This capture is at the level (0/−1), 2.37 eV above the valence-band top and 2.92 eV below the conduction-band bottom. That isn't among the levels above, since the state at a charge of 0 misses being stable by 0.01 eV where it comes nearest. In that state, with one unpaired electron and 53% of the atoms' spin on one Sn, it has 6 O at 2.05 to 2.45 Å, where Bi had 6 O at 2.18 to 2.50 Å. Stiff modes rule the phonons' mean energy, so the Huang–Rhys factor is a lower bound. The electron is taken from its band's edge, though by this method it first traps itself in this crystal, by 0.85 eV, which would lower the zero-phonon line by as much. In our tests in GaN, this method's emission peaks were 0.15 to 0.9 eV too low.", "O₂ is taken as no richer than at 1000 K and 1 bar, and all else is at 0 K. With the Fermi level near enough to the valence-band top, or less than 1.65 eV below the conduction-band bottom, its energy is below zero, so it would form until it had pushed the Fermi level back.", "At one or more charges, the potentials at the distant atoms, on which the correction for the supercell's size is aligned, disagree among themselves. So that correction is unusually uncertain there, and the values that it's likeliest to spoil aren't given.", "The remaining notes are on the crystal's structure and ground state.", "The crystal's relaxation moved far from the starting structure.", "Without spin–orbit coupling, a wide gap in r²SCAN of an oxide of Bi is typically within about 10% of the measured edge of absorption."]}, "run_times": {"this_property": ["Our DFT code, r²SCAN single point, 5 runs: from 10 s (12 atoms, 60 k-points) to 35 s (48 atoms, 1 k-point, spin-polarised) on 4 vCPUs (Intel Xeon), summing to 1.8 min.", "Our DFT code, HSE06 single point with band energies (12 atoms, 45 k-points, bands at 8 k-points): 61 s on 16 vCPUs (AMD EPYC).", "Our DFT code, r²SCAN single point with band energies (12 atoms, 108 k-points, bands at 4 k-points): 9 s on 4 vCPUs (AMD EPYC).", "Our DFT code, r²SCAN DFPT Γ-point phonons, permittivity and Born charges with their ground state (12 atoms, 60 k-points, further k-points of its own for the field's response): 26 s on 16 vCPUs (AMD EPYC).", "pydefect, finite-size charge corrections, 10 runs: 2 to 3 s each on 4 vCPUs (AMD EPYC), summing to 22 s.", "Its runs, timed or not, include those on the perfect crystal, and any on an element, but not those behind its hull of competing phases."]}}